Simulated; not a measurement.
{"formula": "YRuRhSn", "space_group": "F-43m", "property": "plasma frequency and Fermi velocity", "method": {"name": "r²SCAN", "program": "The DFT code and BoltzTraP2 26.3.1", "known_error": "In our tests on 28 metals, its plasma frequencies missed the measured ones by 13% in the median and were mostly too high, most of all in the magnets Fe and FeSn, at 1.7 and 2.6 times the measured."}, "notes": ["BoltzTraP2 interpolated the bands from 256 irreducible k-points. The sums over the Fermi surface are at 300 K, without spin–orbit coupling. The plasma frequency is Drude's, unscreened. All electrons are taken to have one mean free path λ, which isn't calculated. Correlations that make electrons heavier are left out."], "structure": {"cell": {"a": 6.576}, "sites": [["Y", "4a", 0, 0, 0], ["Ru", "4c", 0.25, 0.25, 0.25], ["Rh", "4d", 0.75, 0.75, 0.75], ["Sn", "4b", 0.5, 0.5, 0.5]], "relaxed_in": "r²SCAN", "starting_structure": "a calculated one from the Alexandria database"}, "values": {"plasma_frequency_eV": 2.11, "rms_fermi_velocity_1e5_m_per_s": 5.35, "resistivity_times_mean_free_path_1e-16_ohm_m2": 64.5}, "ground_state": {"method": "r²SCAN", "program": "dft", "energy_above_hull_meV_per_atom": 76, "magnetic_order": "none"}, "notes_on_the_results": {"notes": ["On their own k-mesh, these sums have 0.11 states per eV and atom at the Fermi level."]}, "run_times": {"this_property": ["r²SCAN single point with band energies, 5 runs (4 atoms, 9×9×9 k-mesh): from 8 s (bands at 45 k-points) to 20 s (bands at 320 k-points) on 4 vCPUs (AMD EPYC), summing to 65 s.", "BoltzTraP2, band interpolation and Boltzmann transport, 3 runs (4 atoms, 5 bands): from 7 s (45 irreducible k-points) to 7 s (256 irreducible k-points) on 4 vCPUs (AMD EPYC), summing to 21 s.", "Together these used 5.7 vCPU-minutes."]}}